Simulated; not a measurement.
{"formula": "InTaI6", "space_group": "C2/m", "property": "relaxed structure and formation energy", "method": {"name": "r²SCAN+rVV10", "program": "dft", "known_error": "On layered crystals in our tests, it missed measured formation enthalpies by 0.08 eV per atom and volumes by 1.9% on average. Its competing phases and elements may have used any of our builds. Put on one zero, their energies agreed within 0.13 meV per atom in nine of ten, but about one magnetic run in fifty ended in another state."}, "notes": ["A learned potential took the relaxation's first steps, and DFT finished it. No distortion of lower symmetry was looked for, except any that an order of spins or orbitals brings, so the crystal may be unstable against one.", "The values with spin–orbit coupling rest on a further run, with no atom moved. All the others leave it out.", "The hull is built from a list of measured and predicted phases of these elements, in the same method. Most of those were relaxed by a learned potential and then loosely by DFT, which in a few left the potential's cell as it was.", "In our tests the cohesive energies of 22 transition metals missed by 0.4 eV per atom on average, and a compound carries its elements' errors in proportion.", "A label such as I1 counts that element's sites, in the structure's order.", "Our list of phases has no other structure of this formula, so none was compared.", "This is the lowest state found from eight collinear starts."], "caution": "Some of these results are doubtful; see the notes after them.", "structure": {"cell": {"a": 7.529, "b": 12.04, "c": 7.398, "beta": 107.72}, "sites": [["In", "2a", 0, 0, 0], ["Ta", "2d", 0, 0.5, 0.5], ["I", "4i", 0.2621, 0, 0.7172], ["I", "8j", 0.213, 0.3374, 0.7299]], "relaxed_in": "r²SCAN+rVV10", "before_relaxation": {"source": "a calculated one from the Alexandria database", "space_group": "C2/m", "cell": {"a": 7.723, "b": 13.049, "c": 7.711, "beta": 107.77}, "sites": [["In", "2a", 0, 0, 0], ["Ta", "2d", 0, 0.5, 0.5], ["I", "4i", 0.2726, 0, 0.715], ["I", "8j", 0.2125, 0.3491, 0.7189]]}}, "values": {"formation_energy_eV_per_atom": -0.5, "energy_above_hull_meV_per_atom": 78, "cohesive_energy_eV_per_atom": 2.96, "band_gap_eV": 0.0, "states_at_fermi_level_per_eV_per_atom": 0.04, "unenhanced_sommerfeld_coefficient_mJ_per_K2_per_mol_of_atoms": 0.1, "density_g_per_cm3": 5.5, "volume_Å3_per_atom": 39.93, "magnetic_order": "none", "formation_energy_with_spin_orbit_eV_per_atom": -0.49, "band_gap_with_spin_orbit_eV": 0.0, "states_at_fermi_level_with_spin_orbit_per_eV_per_atom": 0.06, "dimensions_of_bonding": 2, "is_polar": false, "nearest_neighbours_Å": {"Ta–I": 2.75, "In–I": 3.14}, "neighbours": {"In": "6 I (4 at 3.14 and 2 at 3.28 Å) [InI₆ octahedron, angles 77 to 103°]", "Ta": "6 I (2 at 2.75 and 4 at 2.76 Å) [TaI₆ octahedron]", "I1": "1 Ta at 2.75 Å and 1 In at 3.28 Å (Ta–I–In 176°)", "I2": "1 Ta at 2.76 Å and 1 In at 3.14 Å (Ta–I–In 96°)"}, "lowest_mixture_of_other_formulas": [{"formula": "InI3", "space_group": "C2/m", "share_of_atoms": 0.5, "formation_energy_eV_per_atom": -0.614, "structure_is_by_analogy": true}, {"formula": "Ta3I7", "space_group": "Cmce", "share_of_atoms": 0.312, "formation_energy_eV_per_atom": -0.549, "structure_is_from": "the Materials Project"}, {"formula": "TaI5", "space_group": "Pnma", "share_of_atoms": 0.188, "formation_energy_eV_per_atom": -0.528, "structure_is_from": "the Materials Project"}], "energy_above_that_mixture_meV_per_atom": 78}, "notes_on_the_results": {"notes": ["The states at the Fermi level are averaged over about 0.1 eV. Its bands overlap so little that this average may be what gives it most of them, so they and the Sommerfeld coefficient are only rough.", "Through its 6 I, In shares edges with 2 Ta, and corners with 2 Ta. Through its 6 I, Ta shares edges with 2 In, and corners with 2 In.", "The strongest bonds, judged by their lengths, form layers, and the shortest contact between those is I–I at 4.08 Å.", "The formation energy is relative to fcc In, bcc Ta and solid I₂.", "Any gap is under 0.05 eV, as the valence and conduction bands touch or nearly do.", "With spin–orbit coupling it has no gap, as the valence and conduction bands overlap by at least 0.07 eV. Without it there is none, as they touch.", "Its bands, in r²SCAN+rVV10, touch or overlap only slightly, and that functional can close a real gap."]}, "run_times": {"relaxation_and_ground_state": ["The learned potential PET-MAD, first guess at the structure, which DFT may not use (8 atoms): 14 s on 4 vCPUs (AMD EPYC).", "r²SCAN+rVV10 single point, 5 runs (8 atoms): from 19 s (4×4×4 k-mesh, light settings) to 40 s (4×4×4 k-mesh, spin-polarised, light settings) on 4 vCPUs (Intel Xeon), summing to 2.3 min.", "r²SCAN+rVV10 single point, 6 runs: from 11 s (16 atoms, 32 k-points, spin-polarised, light settings) to 20 s (8 atoms, 192 k-points) on 16 vCPUs (Intel Xeon), summing to 96 s.", "r²SCAN+rVV10 relaxation, 8 runs: from 19 s (8 atoms, 256 k-points, 5 steps) to 1.8 min (16 atoms, 60 k-points, spin-polarised, 6 steps) on 16 vCPUs (Intel Xeon), summing to 7.0 min.", "r²SCAN+rVV10 single point with band energies, 2 runs (8 atoms, 160 k-points): 10 s (bands at 26 k-points) and 22 s (bands at 234 k-points) on 16 vCPUs (Intel Xeon).", "r²SCAN+rVV10 single point with density of states (8 atoms, 4×4×4 k-mesh, 8×8×8 k-mesh for the density of states): 14 s on 16 vCPUs (Intel Xeon).", "r²SCAN+rVV10+SOC single point with density of states (8 atoms, 4×4×4 k-mesh, 8×8×8 k-mesh for the density of states): 48 s on 16 vCPUs (Intel Xeon).", "r²SCAN+rVV10+SOC single point with band energies (8 atoms, 4×4×4 k-mesh, bands at 9 k-points): 17 s on 16 vCPUs (Intel Xeon).", "Together these used 2.9 vCPU-hours."]}}